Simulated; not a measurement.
{"formula": "SmScO3", "space_group": "Pnma", "property": "the electronic and static permittivities, Born charges and optical vibrations at Γ", "method": {"name": "the dielectric response, starting from the crystal as relaxed in revPBE+D3", "program": "our DFT code", "run_in": "revPBE+D3", "as_run": ["Our DFT code calculated the response to a field and the vibrations at Γ by perturbation theory in revPBE+D3, for the relaxed crystal."], "by_quantity": ["birefringence: revPBE+D3, of the electrons alone, at long wavelengths; in size", "refractive index: revPBE+D3, of the electrons alone, at long wavelengths"], "in_general": "Perturbation theory gives the electronic permittivity and, except in most magnets, the Born charges. Where it can't take the ground state's functional, another stands in. Harmonic vibrations give the ions' part. Against measurements, r²SCAN's electronic permittivity was typically 5% off (HSE06's 2%), at worst 31% high or 66% low, and the top frequency 3%. Across 120 crystals, r²SCAN's static permittivity was typically 4% off below 20, and 21% above. Our DFT code gives the electrons' response and force constants. A repeat uses VASP. Our own scripts take slopes where runs give only forces or Berry phases, impose symmetry and sum rules, find the modes, and apply Gonze and Lee's formulas.", "caveats": ["Our PAW files hold the 4f electrons of Sm in the core, as those of a trivalent ion, so its 4f moments and levels are left out unless a method treats that shell by name."]}, "notes": ["Our DFT code calculated the response to a field and the vibrations at Γ by perturbation theory in revPBE+D3, for the relaxed crystal."], "values": {"electronic_permittivity": 4.81, "static_permittivity": 25.5, "refractive_index": 2.193, "birefringence": 0.062, "lowest_optical_vibration_at_Γ_in_cm⁻¹": 86, "highest_vibration_at_Γ_without_the_longitudinal_shift_in_cm⁻¹": 658, "highest_vibration_at_Γ_with_the_longitudinal_shift_in_cm⁻¹": 662}, "structure": {"cell": {"a": 5.774, "b": 7.966, "c": 5.511}, "sites": [["Sm", "4c", 0.0601, 0.25, 0.4827], ["Sc", "4a", 0, 0, 0], ["O", "4c", 0.4543, 0.25, 0.6174], ["O", "8d", 0.1967, 0.5613, 0.6944]], "relaxed_in": "revPBE+D3", "starting_structure": "a measured one from the Crystallography Open Database"}, "notes_on_the_results": {"notes": ["Electronic permittivity ε∞, with the ions held: 4.87 along a, 4.64 along b and 4.91 along c, with a mean of 4.81. Well below the gap and above the vibrations, the mean gives a refractive index of 2.193, and the birefringence is 0.062.", "Born charges in e, as means over directions: Sm +3.94 (principal values +3.59, +3.91 and +4.31), Sc +4.05, O1 −2.68 (principal values −3.12, −2.95 and −1.97), O2 −2.65 (principal values −3.33, −2.49 and −2.14).", "Static permittivity, with the ions free and the cell held: 23.0 along a, 26.7 along b and 26.8 along c, with a mean of 25.5. Of the 20.7 that the ions add to the mean, 4.13 comes from the vibration at 137 cm⁻¹ (kinetic energy 68% O, 20% Sm and 12% Sc), 3.60 from that at 168 cm⁻¹ (56% O, 29% Sm and 15% Sc) and 1.78 from that at 195 cm⁻¹ (40% O, 33% Sm and 27% Sc). The lowest vibration that adds 0.1 or more is at 98 cm⁻¹ (82% Sm and 13% Sc), and adds 0.25. The polar vibrations' mean frequency, weighted by what each adds and taken over inverse squares, is 194 cm⁻¹.", "Optical vibrations at Γ, without the longitudinal shift, run from 86 to 658 cm⁻¹, and number 57. The lowest one's kinetic energy is 77% Sm and 17% O, and the highest one's 100% O. With the field that a long polar wave brings, the highest frequency in any direction is 662 cm⁻¹, and that vibration's kinetic energy is 76% O and 20% Sc."]}, "run_times": {"this_calculation": ["Our DFT code, revPBE+D3 DFPT Γ-point phonons, permittivity and Born charges with their ground state (20 atoms, 36 k-points, 144-point k-mesh for the field's response in a reduced basis): 2.1 min on 16 vCPUs (AMD EPYC)."]}}